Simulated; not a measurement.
{"formula": "NiPdPt2O6", "space_group": "Cmmm", "property": "infrared spectrum", "method": {"name": "r²SCAN+U (U = 2.4 eV on Ni), from the harmonic vibrations at Γ and the Born charges, with those charges from Berry phases, and with the electronic permittivity in HSE06", "program": "dft", "known_error": "In our tests of r²SCAN on 200 measured infrared and Raman lines of 41 crystals, half of the frequencies were within 1.6% and nine in ten within 7%, soft ones worst, but no intensity was compared with a measurement; none of those tests was on a magnet."}, "notes": ["In our tests HSE06's electronic permittivity was 5% below the measured one in MnO, and 7 to 25% below PBEsol+U's in four oxides.", "By symmetry, the optical modes are 3Ag + 3B1g + B2g + 2B3g, seen in Raman spectra alone; 4B1u + 6B2u + 6B3u, seen in infrared spectra alone; and 2Au, seen in neither.", "Only a few kinds of bond are examined in naming a mode's motion, so it may also stretch others.", "The lines are at their harmonic, transverse frequencies. Stability away from Γ wasn't calculated. Intensities are areas, averaged over directions and for a mole of the formula as it's written. A relative one has the largest as 100, and is null where symmetry forbids the line. Brackets give the direction of the field that is absorbed. Only the main shares of the kinetic energy are given.", "The values leave out spin–orbit coupling.", "The remaining notes are on the crystal's structure and ground state.", "In our tests on oxides of divalent Mn or Ni, the gap in r²SCAN with a U was mostly too narrow, by up to 1.8 eV.", "r²SCAN+U can choose the wrong magnetic order, or give one to a crystal that really has none."], "structure": {"cell": {"a": 7.124, "b": 9.904, "c": 3.144}, "sites": [["Ni", "2a", 0, 0, 0], ["Pd", "2b", 0.5, 0, 0], ["Pt", "4f", 0.25, 0.25, 0.5], ["O", "4j", 0, 0.1471, 0.5], ["O", "8p", 0.2101, 0.3723, 0]], "relaxed_in": "r²SCAN+U (U = 2.4 eV on Ni)", "starting_structure": "a calculated one, made by putting other elements into a structure from the Materials Project or the Crystallography Open Database and relaxing it with the learned potential PET-OMat"}, "values": {"infrared_active_lines": 16, "strongest_line_cm-1": 629, "its_intensity_km_per_mol": 1485, "total_intensity_km_per_mol": 3741, "highest_polar_longitudinal_frequency_cm-1": 750, "lines": [{"frequency_cm-1": 128, "symmetry": "Au", "relative_intensity": null, "raman_active": false, "kinetic_energy": "Pt 90%"}, {"frequency_cm-1": 132, "symmetry": "B2u (∥ b)", "relative_intensity": 8, "raman_active": false, "kinetic_energy": "Ni 45%, Pt 37%"}, {"frequency_cm-1": 149, "symmetry": "B1u (∥ c)", "relative_intensity": 5, "raman_active": false, "kinetic_energy": "Ni 65%, Pd 32%"}, {"frequency_cm-1": 151, "symmetry": "B3u (∥ a)", "relative_intensity": 2, "raman_active": false, "kinetic_energy": "Pt 66%, Ni 23%"}, {"frequency_cm-1": 170, "symmetry": "B1u (∥ c)", "relative_intensity": 0, "raman_active": false, "kinetic_energy": "Pd 50%, Pt 28%, Ni 22%"}, {"frequency_cm-1": 184, "symmetry": "B3u (∥ a)", "relative_intensity": 0, "raman_active": false, "kinetic_energy": "Ni 61%, Pt 32%"}, {"frequency_cm-1": 205, "symmetry": "B2u (∥ b)", "relative_intensity": 3, "raman_active": false, "kinetic_energy": "Pt 51%, Ni 42%"}, {"frequency_cm-1": 240, "symmetry": "B3u (∥ a)", "relative_intensity": 0, "raman_active": false, "kinetic_energy": "Pd 59%, Pt 25%"}, {"frequency_cm-1": 244, "symmetry": "B1g", "relative_intensity": null, "raman_active": true, "kinetic_energy": "O 100%"}, {"frequency_cm-1": 278, "symmetry": "B2u (∥ b)", "relative_intensity": 3, "raman_active": false, "kinetic_energy": "Pd 64%, Pt 32%"}, {"frequency_cm-1": 324, "symmetry": "B3g", "relative_intensity": null, "raman_active": true, "kinetic_energy": "O 100%"}, {"frequency_cm-1": 375, "symmetry": "Ag", "relative_intensity": null, "raman_active": true, "kinetic_energy": "O 100%"}, {"frequency_cm-1": 426, "symmetry": "B1u (∥ c)", "relative_intensity": 9, "raman_active": false, "kinetic_energy": "O 92%"}, {"frequency_cm-1": 436, "symmetry": "B2u (∥ b)", "relative_intensity": 1, "raman_active": false, "kinetic_energy": "O 96%"}, {"frequency_cm-1": 483, "symmetry": "Ag", "relative_intensity": null, "raman_active": true, "kinetic_energy": "O 100%"}, {"frequency_cm-1": 521, "symmetry": "B3u (∥ a)", "relative_intensity": 9, "raman_active": false, "kinetic_energy": "O 81%"}, {"frequency_cm-1": 529, "symmetry": "B2u (∥ b)", "relative_intensity": 18, "raman_active": false, "kinetic_energy": "O 86%"}, {"frequency_cm-1": 566, "symmetry": "B3g", "relative_intensity": null, "raman_active": true, "kinetic_energy": "O 100%", "motion": "stretches Pt–O"}, {"frequency_cm-1": 578, "symmetry": "B2g", "relative_intensity": null, "raman_active": true, "kinetic_energy": "O 100%", "motion": "stretches Pt–O"}, {"frequency_cm-1": 605, "symmetry": "B1g", "relative_intensity": null, "raman_active": true, "kinetic_energy": "O 100%", "motion": "stretches Pt–O"}, {"frequency_cm-1": 611, "symmetry": "B3u (∥ a)", "relative_intensity": 54, "raman_active": false, "kinetic_energy": "O 95%", "motion": "stretches Pt–O"}, {"frequency_cm-1": 617, "symmetry": "Au", "relative_intensity": null, "raman_active": false, "kinetic_energy": "O 90%", "motion": "stretches Pt–O"}, {"frequency_cm-1": 629, "symmetry": "B1u (∥ c)", "relative_intensity": 100, "raman_active": false, "kinetic_energy": "O 89%", "motion": "stretches Pt–O"}, {"frequency_cm-1": 698, "symmetry": "B1g", "relative_intensity": null, "raman_active": true, "kinetic_energy": "O 100%", "motion": "stretches Pd–O and Pt–O"}, {"frequency_cm-1": 713, "symmetry": "B2u (∥ b)", "relative_intensity": 32, "raman_active": false, "kinetic_energy": "O 91%", "motion": "stretches Pd–O and Pt–O"}, {"frequency_cm-1": 734, "symmetry": "Ag", "relative_intensity": null, "raman_active": true, "kinetic_energy": "O 100%", "motion": "stretches Pd–O and Pt–O"}, {"frequency_cm-1": 743, "symmetry": "B3u (∥ a)", "relative_intensity": 8, "raman_active": false, "kinetic_energy": "O 90%", "motion": "stretches Pd–O and Pt–O"}]}, "ground_state": {"method": "r²SCAN+U", "program": "dft", "energy_above_hull_meV_per_atom": 0, "magnetic_order": "antiferromagnetic"}, "notes_on_the_results": {"notes": ["The Born charges, as means over directions and each element's atoms, are 2.29 for Ni, 0.98 for Pd, 2.74 for Pt and −1.46 for O. A line's dipole needn't follow from the mean Born charges, since their principal values run from 1.54 to 3.30 for Ni, from −0.72 to 1.92 for Pd, from 0.38 to 4.78 for Pt and from −2.56 to −0.30 for O."]}, "run_times": {"this_property": ["r²SCAN+U finite-difference Γ-point phonons with their ground state (20 atoms, 5×5×5 k-mesh, spin-polarised): 8.8 min on 16 vCPUs (AMD EPYC).", "r²SCAN+U single point with Berry-phase polarisation, 14 runs (20 atoms, 6×6×6 k-mesh, spin-polarised): 19 to 96 s each on 16 vCPUs (AMD EPYC), summing to 13 min.", "HSE06 single point (20 atoms, 45 k-points, spin-polarised): 55 s on 16 vCPUs (AMD EPYC).", "HSE06 DFPT permittivity and Born charges with their ground state (20 atoms, 45 k-points, further k-points of its own for the field's response, spin-polarised): 5.3 min on 32 vCPUs (AMD EPYC).", "Together these used 8.9 vCPU-hours."]}}